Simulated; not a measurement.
{"material": "amorphous SiO₂/largely crystalline HfO₂ with an oxide layer of 50% Ce and 50% Nb", "family": "dipole layers between amorphous silica and largely crystalline hafnia", "design": {"dopant": "Nb", "codopant": "Ce", "share": 50}, "added_cations_1e14_per_cm2": {"Ce": 3.63, "Nb": 3.63}, "method": "Learned potentials made this structure. NEP89 quenched the two films, and PET-MAD relaxed them, and then, with every mass set to 25 u, melted the middle of the stack at 5000 K, held it at 3200 K for 4.5 ps, cooled it to 1400 K in 9 ps and then to 100 K, and relaxed it. r²SCAN at 500 eV (PAW, Γ point, dipole correction) then relaxed it for up to 12 steps, towards 0.12 eV/Å. Atoms tagged 0 stayed where the potentials put them, and those tagged 2 moved as one body. The undoped stacks' and crystalline oxides' values were calculated beforehand in the DFT code, with the same PAW files. A threshold shift is the vacuum step of a blank, which is the same stack with a layer of HfO₂, less this stack's.", "check_against_measurements": "This method missed its check: for six elements, differences between mean shifts were 0.32 V off, where 0.25 was allowed and predicting no change gives 0.44. That supports a large change's direction, and not its size. The other quantities are unchecked. No measured shift was compared for Ce. No measured shift was compared for Nb.", "limits": "There is no silicon channel, gate metal or fixed charge, and the layer was put at the interface by hand. The potentials have no explicit long-range electrostatics. PET-MAD's energies favour large dipoles more than r²SCAN's do, so it probably exaggerates differences between layers. The slab's free faces can set its gap. The melt's height is fixed by an assumed volume for each oxide, which the added thickness mostly repeats.", "note": "This is one small glass. Its step scatters from glass to glass by 0.6 to 1.2 V, depending on the layer, so only the mean of many is a prediction. A state's shares are as the DFT code divides it among the atoms, and another division would give other shares.", "zero_of_the_shifts": "The blank only adds HfO₂ to HfO₂, which should shift nothing, yet its vacuum step lies 0.26 ± 0.05 V from that of the stack with no layer, for an unknown cause. So the zero of these shifts is unsure by about that much, and those from the blank were mostly more negative than the measured ones.", "threshold_shift_of_all_cells_V": {"mean": -0.477, "standard_error": 0.052, "cells": 123, "mean_from_the_stack_with_no_layer": -0.204}, "r2SCAN": {"vacuum_step_hafnia_less_silica_eV": -0.516, "slab_gap_eV": 0.937, "highest_filled_state_shares": {"Si": 0.0, "O": 0.94, "Hf": 0.06, "Ce": 0.0, "Nb": 0.0}, "lowest_empty_state_shares": {"Si": 0.0, "O": 0.03, "Hf": 0.0, "Ce": 0.96, "Nb": 0.0}, "threshold_shift_V": -0.957, "largest_force_left_eV_per_angstrom": 0.801, "dopants": {"Ce": {"effective_coordination_number": 4.13, "oxygen_bond_angstrom": 2.165, "share_of_its_oxygens_on_Si": 0.37, "share_of_its_oxygens_on_Hf": 0.26}, "Nb": {"effective_coordination_number": 4.71, "oxygen_bond_angstrom": 1.928, "share_of_its_oxygens_on_Si": 0.16, "share_of_its_oxygens_on_Hf": 0.42}}, "Si_O_Si_bridges": 44, "oxygens_on_one_Si": 8, "O_O_bonds": 0}, "structure_from_the_learned_potentials": {"cell_angstrom": [10.5, 10.5, 30.0], "elements": "Si Si O O O O O Si O O Si O O O Si O O O Si O O Si Si O O O O Si O O O O Si O Si O Si O Si O O O O O Si O Si Si Si O O Si Si O O O O O O Si O O O O O Si O Si Si O Si O O O O Hf O Hf Hf Hf O O O O O O Hf Hf Hf O O O Hf Hf Hf O O O O O Hf O O O O Hf Hf O O Hf O Hf O O O Hf Hf O O O Hf Hf O O Hf O Hf Hf O Hf O Hf O O O O O O O O O O O O O O O O O O Ce O Nb O O Ce O Nb O O Nb O Nb Ce O Ce O O O O", "tags": "00011101010000001100100100011011000111101101111110000000010110110001011022212212211211211212211211212222111122221212121212111122212211111111222211111111111111111111111111", "positions_angstrom": [[7.484, 8.54, 6.33], [7.099, 0.85, 6.319], [1.597, 6.34, 5.988], [5.546, 0.509, 12.033], [5.25, 4.228, 11.994], [8.273, 0.118, 11.654], [4.735, 9.194, 8.997], [1.892, 9.395, 11.675], [6.748, 2.186, 5.452], [9.984, 2.641, 11.618], [2.865, 2.581, 6.455], [6.34, 3.605, 7.563], [8.898, 7.745, 6.377], [1.711, 3.65, 6.018], [1.023, 4.974, 6.629], [5.766, 0.5, 7.218], [1.864, 8.058, 12.601], [7.737, 5.066, 12.108], [5.43, 6.338, 6.094], [4.28, 2.982, 5.815], [7.129, 2.452, 11.257], [6.027, 9.98, 8.469], [9.657, 0.68, 8.149], [0.55, 5.912, 13.177], [5.428, 6.012, 7.709], [2.886, 7.628, 7.945], [1.308, 4.886, 8.231], [4.236, 5.262, 11.22], [1.169, 6.41, 10.6], [9.919, 5.189, 6.438], [6.659, 0.315, 9.682], [9.101, 7.54, 14.456], [6.574, 5.019, 8.346], [10.076, 2.051, 8.943], [5.82, 3.424, 6.022], [1.594, 3.034, 10.252], [6.894, 0.846, 11.196], [3.922, 2.182, 13.293], [1.665, 6.517, 12.145], [6.456, 7.503, 5.664], [3.864, 1.862, 10.56], [9.943, 4.589, 9.861], [7.07, 8.876, 7.878], [0.749, 7.041, 15.677], [6.752, 3.994, 11.423], [6.688, 4.7, 9.897], [10.288, 6.381, 14.599], [4.045, 1.174, 12.047], [9.394, 9.701, 10.874], [3.097, 2.569, 8.055], [2.08, 8.963, 5.859], [1.762, 10.338, 6.689], [2.645, 7.499, 6.34], [8.332, 1.097, 7.339], [2.472, 10.2, 8.133], [7.482, 9.965, 5.518], [10.321, 6.966, 8.388], [2.473, 8.825, 10.289], [4.007, 6.961, 5.651], [0.459, 5.755, 9.325], [8.922, 8.16, 10.978], [2.395, 1.121, 5.934], [9.466, 10.063, 9.288], [3.74, 4.431, 9.895], [0.201, 0.15, 7.018], [9.241, 6.435, 7.267], [7.943, 5.784, 7.958], [10.477, 3.046, 10.15], [3.154, 8.936, 8.867], [0.372, 9.956, 11.526], [3.08, 2.964, 9.638], [5.884, 4.93, 5.366], [5.622, 4.144, 22.618], [5.624, 7.644, 22.611], [8.15, 0.65, 22.812], [0.441, 7.638, 20.347], [8.147, 7.649, 22.809], [4.366, 0.644, 24.195], [5.447, 0.555, 20.505], [9.615, 4.146, 24.207], [2.896, 7.641, 22.802], [7.906, 2.152, 17.16], [1.625, 5.948, 20.992], [0.375, 0.657, 22.613], [8.164, 9.543, 17.191], [4.394, 4.245, 18.565], [4.367, 4.142, 24.2], [7.961, 2.18, 19.232], [3.486, 9.021, 18.029], [5.656, 2.396, 24.575], [5.39, 1.697, 15.706], [0.371, 4.144, 22.624], [9.616, 7.647, 24.196], [6.593, 0.298, 16.66], [0.524, 4.186, 20.511], [3.216, 2.39, 24.629], [1.155, 9.494, 20.924], [9.66, 2.797, 20.112], [0.407, 9.399, 24.558], [3.074, 2.082, 17.048], [1.784, 9.395, 23.09], [0.374, 7.643, 22.613], [2.9, 0.647, 22.804], [3.217, 9.392, 24.616], [6.208, 7.12, 15.536], [0.347, 0.768, 20.419], [5.56, 4.191, 20.49], [7.013, 4.069, 19.025], [8.466, 5.902, 24.628], [9.619, 0.648, 24.198], [5.626, 0.654, 22.616], [1.78, 2.394, 23.103], [10.408, 0.379, 15.821], [5.655, 9.395, 24.562], [4.391, 2.404, 20.452], [7.032, 5.897, 23.1], [2.986, 2.469, 19.055], [8.147, 4.147, 22.821], [4.169, 6.921, 17.795], [3.217, 5.897, 24.626], [8.108, 5.938, 19.378], [7.034, 9.399, 23.099], [1.656, 2.364, 20.934], [8.452, 5.189, 17.358], [7.99, 9.072, 19.219], [6.841, 2.269, 20.942], [4.364, 7.642, 24.19], [1.779, 5.891, 23.103], [8.468, 9.398, 24.627], [3.104, 5.878, 19.271], [0.406, 5.899, 24.574], [7.032, 2.398, 23.105], [3.841, 10.421, 19.463], [8.87, 7.684, 20.383], [6.758, 9.547, 20.858], [4.132, 4.333, 15.563], [7.034, 5.598, 21.014], [10.472, 2.982, 16.818], [10.096, 5.673, 19.58], [2.142, 7.683, 19.098], [8.468, 2.397, 24.634], [5.655, 5.896, 24.567], [0.408, 2.394, 24.577], [2.896, 4.143, 22.818], [1.799, 2.261, 14.898], [6.548, 0.673, 18.784], [2.885, 0.032, 12.234], [8.906, 2.539, 14.515], [1.254, 1.274, 18.649], [2.017, 9.738, 16.941], [10.468, 8.876, 16.632], [4.324, 5.728, 20.712], [1.072, 1.572, 16.622], [1.91, 4.169, 19.034], [10.185, 8.686, 18.65], [5.662, 5.532, 16.976], [9.021, 0.383, 19.742], [3.871, 2.593, 15.221], [7.051, 7.333, 18.502], [5.094, 9.614, 17.04], [8.45, 3.764, 16.169], [5.035, 6.605, 10.819], [7.25, 8.178, 14.508], [10.496, 3.144, 13.625], [7.023, 9.948, 14.822], [7.18, 6.939, 11.09], [2.99, 5.594, 12.223], [6.565, 7.98, 12.821], [9.676, 4.924, 14.928], [6.802, 4.224, 15.567]]}, "structure_after_r2SCAN": {"cell_angstrom": [10.5, 10.5, 30.0], "elements": "Si Si O O O O O Si O O Si O O O Si O O O Si O O Si Si O O O O Si O O O O Si O Si O Si O Si O O O O O Si O Si Si Si O O Si Si O O O O O O Si O O O O O Si O Si Si O Si O O O O Hf O Hf Hf Hf O O O O O O Hf Hf Hf O O O Hf Hf Hf O O O O O Hf O O O O Hf Hf O O Hf O Hf O O O Hf Hf O O O Hf Hf O O Hf O Hf Hf O Hf O Hf O O O O O O O O O O O O O O O O O O Ce O Nb O O Ce O Nb O O Nb O Nb Ce O Ce O O O O", "tags": "00011101010000001100100100011011000111101101111110000000010110110001011022212212211211211212211211212222111122221212121212111122212211111111222211111111111111111111111111", "positions_angstrom": [[7.484, 8.54, 6.33], [7.099, 0.85, 6.319], [1.597, 6.34, 5.988], [5.512, 0.446, 11.996], [5.212, 4.151, 11.998], [8.272, 0.08, 11.669], [4.735, 9.194, 8.997], [1.86, 9.296, 11.669], [6.748, 2.186, 5.452], [9.944, 2.545, 11.58], [2.865, 2.581, 6.455], [6.34, 3.605, 7.563], [8.898, 7.745, 6.377], [1.711, 3.65, 6.018], [1.023, 4.974, 6.629], [5.766, 0.5, 7.218], [1.8, 7.974, 12.608], [7.726, 4.923, 12.134], [5.43, 6.338, 6.094], [4.28, 2.982, 5.815], [7.091, 2.396, 11.218], [6.027, 9.98, 8.469], [9.657, 0.68, 8.149], [0.382, 5.838, 13.101], [5.428, 6.012, 7.709], [2.886, 7.628, 7.945], [1.308, 4.886, 8.231], [4.196, 5.224, 11.279], [1.16, 6.374, 10.602], [9.919, 5.189, 6.438], [6.686, 0.28, 9.679], [8.987, 6.99, 14.833], [6.574, 5.019, 8.346], [10.076, 2.051, 8.943], [5.82, 3.424, 6.022], [1.584, 3.017, 10.26], [6.879, 0.795, 11.198], [3.804, 2.106, 13.194], [1.572, 6.416, 12.175], [6.456, 7.503, 5.664], [3.835, 1.788, 10.497], [9.933, 4.57, 9.863], [7.07, 8.876, 7.878], [0.695, 6.29, 15.729], [6.704, 3.932, 11.402], [6.656, 4.685, 9.899], [10.16, 5.811, 14.578], [4.003, 1.083, 11.965], [9.381, 9.653, 10.858], [3.097, 2.569, 8.055], [2.08, 8.963, 5.859], [1.762, 10.338, 6.689], [2.645, 7.499, 6.34], [8.332, 1.097, 7.339], [2.472, 10.2, 8.133], [7.482, 9.965, 5.518], [10.321, 6.966, 8.388], [2.439, 8.769, 10.268], [4.007, 6.961, 5.651], [0.447, 5.742, 9.326], [8.93, 8.118, 10.918], [2.395, 1.121, 5.934], [9.474, 10.064, 9.29], [3.726, 4.414, 9.924], [0.201, 0.15, 7.018], [9.241, 6.435, 7.267], [7.943, 5.784, 7.958], [10.474, 3.037, 10.151], [3.154, 8.936, 8.867], [0.348, 9.923, 11.558], [3.066, 2.954, 9.637], [5.884, 4.93, 5.366], [5.278, 3.73, 22.45], [5.28, 7.231, 22.444], [7.805, 0.237, 22.645], [0.049, 7.234, 20.197], [7.802, 7.235, 22.642], [4.021, 0.23, 24.028], [5.144, 0.097, 20.358], [9.271, 3.733, 24.04], [2.551, 7.227, 22.635], [7.615, 1.741, 17.012], [1.297, 5.562, 20.818], [0.031, 0.243, 22.446], [7.756, 8.933, 16.752], [3.957, 3.88, 18.41], [4.023, 3.728, 24.033], [7.622, 1.777, 19.078], [3.246, 8.571, 17.918], [5.311, 1.982, 24.408], [5.117, 1.498, 15.639], [0.027, 3.731, 22.457], [9.271, 7.234, 24.028], [6.234, 0.028, 16.464], [0.162, 3.78, 20.386], [2.872, 1.976, 24.462], [0.78, 9.09, 20.721], [9.312, 2.393, 19.941], [0.063, 8.985, 24.391], [2.785, 1.675, 16.912], [1.44, 8.981, 22.923], [0.029, 7.229, 22.446], [2.555, 0.234, 22.637], [2.872, 8.978, 24.449], [5.825, 6.809, 15.5], [0.01, 0.367, 20.246], [5.188, 3.775, 20.321], [6.595, 3.7, 18.777], [8.121, 5.488, 24.461], [9.275, 0.234, 24.031], [5.282, 0.241, 22.448], [1.435, 1.981, 22.936], [10.274, -0.325, 15.47], [5.311, 8.982, 24.395], [4.065, 1.93, 20.151], [6.687, 5.483, 22.933], [2.592, 2.195, 18.861], [7.803, 3.734, 22.654], [3.859, 6.566, 17.743], [2.873, 5.483, 24.459], [7.759, 5.495, 19.23], [6.69, 8.985, 22.932], [1.323, 1.984, 20.744], [8.518, 4.586, 17.351], [7.65, 8.651, 19.004], [6.504, 1.886, 20.762], [4.02, 7.228, 24.023], [1.435, 5.478, 22.936], [8.124, 8.984, 24.46], [2.704, 5.498, 19.14], [0.062, 5.485, 24.407], [6.687, 1.984, 22.938], [3.619, 9.67, 19.508], [8.475, 7.312, 20.212], [6.492, 9.126, 20.681], [3.731, 4.044, 15.491], [6.673, 5.16, 20.835], [10.194, 2.212, 16.358], [9.706, 5.297, 19.586], [1.648, 7.25, 18.805], [8.123, 1.983, 24.467], [5.311, 5.482, 24.4], [0.063, 1.98, 24.41], [2.552, 3.73, 22.65], [1.672, 1.565, 14.718], [6.263, 0.219, 18.615], [2.873, -0.071, 12.199], [8.316, 2.002, 14.356], [0.949, 0.851, 18.471], [1.773, 9.404, 16.846], [10.413, 8.179, 16.498], [3.95, 5.298, 20.565], [0.92, 0.834, 16.432], [1.464, 3.838, 18.829], [9.74, 8.258, 18.44], [5.27, 5.143, 16.838], [8.712, -0.023, 19.478], [3.571, 2.295, 15.1], [6.761, 6.862, 18.248], [4.736, 9.344, 16.903], [8.268, 3.343, 16.056], [5.023, 6.575, 10.97], [7.154, 7.947, 14.99], [10.101, 2.095, 13.662], [6.46, 9.647, 14.675], [7.205, 6.867, 11.284], [2.926, 5.527, 12.264], [7.018, 7.71, 13.073], [9.604, 4.279, 14.711], [6.624, 3.99, 15.548]]}, "run_times": ["melt and quench of 2 cells with the learned potential PET-MAD, 64 runs (170 atoms): 2,594 to 6,460 s each on 4 vCPUs (AMD EPYC, Intel Xeon).", "r²SCAN relaxation, 128 runs (170 atoms): 470 to 13,228 s each on 16 vCPUs (AMD EPYC, Intel Xeon).", "HSE06 single point, 4 runs (170 atoms): 803 to 1,091 s each on 16 vCPUs (AMD EPYC)."]}